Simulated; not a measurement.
{"formula": "YPt3Cu2", "space_group": "P6/mmm", "property": "plasma frequency and Fermi velocity", "method": {"name": "r²SCAN", "program": "The DFT code and BoltzTraP2 26.3.1", "known_error": "In our tests on 28 metals, its plasma frequencies missed the measured ones by 13% in the median and were mostly too high, most of all in the magnets Fe and FeSn, at 1.7 and 2.6 times the measured."}, "notes": ["BoltzTraP2 interpolated the bands from 1037 irreducible k-points. The sums over the Fermi surface are at 300 K, without spin–orbit coupling. The plasma frequency is Drude's, unscreened. All electrons are taken to have one mean free path λ, which isn't calculated. Correlations that make electrons heavier are left out."], "values": {"plasma_frequency_eV": 4.45, "rms_fermi_velocity_1e5_m_per_s": 5.08, "resistivity_times_mean_free_path_1e-16_ohm_m2": 13.4, "lowest_plasma_frequency_eV": 4.12, "highest_plasma_frequency_eV": 5.04, "resistivity_times_mean_free_path_along_best_axis_1e-16_ohm_m2": 11.4, "resistivity_times_mean_free_path_along_worst_axis_1e-16_ohm_m2": 14.7}, "structure": {"cell": {"a": 5.348, "c": 4.05}, "sites": [["Y", "1a", 0, 0, 0], ["Pt", "3g", 0.5, 0, 0.5], ["Cu", "2c", "1/3", "2/3", 0]], "relaxed_in": "r²SCAN", "starting_structure": "a calculated one from the Open Quantum Materials Database"}, "ground_state": {"method": "r²SCAN", "program": "dft", "energy_above_hull_meV_per_atom": 54, "magnetic_order": "none"}, "notes_on_the_results": {"notes": ["The plasma frequency is 4.12 eV in the ab plane and 5.04 along c, with a root mean square of 4.45. On their own k-mesh, these sums have 0.49 states per eV and atom at the Fermi level.", "The resistivity times λ is 14.7 × 10⁻¹⁶ Ω m² in the ab plane and 11.4 along c, with a harmonic mean of 13.4."]}, "run_times": {"this_property": ["r²SCAN single point with band energies, 5 runs (6 atoms, 640 k-points): from 10 s (bands at 171 k-points) to 27 s (bands at 320 k-points) on 4 vCPUs, summing to 88 s.", "r²SCAN single point with band energies, 2 runs (6 atoms, 640 k-points): 11 s (bands at 1,037 k-points) and 12 s (bands at 396 k-points) on 16 vCPUs.", "BoltzTraP2, band interpolation and Boltzmann transport, 4 runs (6 atoms): from 6 s (7 bands, 84 irreducible k-points) to 15 s (8 bands, 1,037 irreducible k-points) on 4 vCPUs (Intel Xeon), summing to 38 s.", "Together these used 15 vCPU-minutes."]}}